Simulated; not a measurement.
{"formula": "C11H18N2O2", "space_group": "P-1", "property": "band gap", "method": {"name": "HSE06, without phonons or spin–orbit coupling, but for the values that name the coupling", "program": "dft", "known_error": "In our tests on crystals of molecules or rare-gas atoms, HSE06's gap was 2 to 4.6 eV narrower than our G₀W₀'s and 3.8 narrower than one measured band gap, though 0.3 above one edge of absorption."}, "notes": ["Coordinates of k are in the reciprocal axes of the conventional cell."], "structure": {"cell": {"a": 5.896, "b": 9.643, "c": 9.791, "alpha": 109.31, "beta": 90.18, "gamma": 96.03}, "sites": [["C", "2i", 0.0016, 0.1306, 0.2839], ["C", "2i", 0.0283, 0.7008, 0.1577], ["C", "2i", 0.0427, 0.4751, 0.7005], ["C", "2i", 0.0925, 0.0343, 0.7691], ["C", "2i", 0.1061, 0.8657, 0.2088], ["C", "2i", 0.1327, 0.3498, 0.7395], ["C", "2i", 0.25, 0.9169, 0.3507], ["C", "2i", 0.264, 0.9097, 0.1018], ["C", "2i", 0.2629, 0.1393, 0.294], ["C", "2i", 0.3742, 0.3967, 0.8065], ["C", "2i", 0.3869, 0.2935, 0.3424], ["H", "2i", 0.0319, 0.5704, 0.7983], ["H", "2i", 0.0475, 0.815, 0.7914], ["H", "2i", 0.0555, 0.3289, 0.9496], ["H", "2i", 0.0593, 0.8117, 0.6093], ["H", "2i", 0.1261, 0.5606, 0.3532], ["H", "2i", 0.1387, 0.2566, 0.6388], ["H", "2i", 0.1559, 0.5125, 0.6283], ["H", "2i", 0.1803, 0.6426, 0.142], ["H", "2i", 0.1884, 0.0651, 0.8725], ["H", "2i", 0.2076, 0.0596, 0.6913], ["H", "2i", 0.3286, 0.3581, 0.4476], ["H", "2i", 0.3539, 0.3478, 0.2641], ["H", "2i", 0.3786, 0.4999, 0.8981], ["H", "2i", 0.4513, 0.1067, 0.4699], ["H", "2i", 0.4339, 0.3129, 0.8462], ["H", "2i", 0.4594, 0.1017, 0.0996], ["H", "2i", 0.4294, 0.7106, 0.6488], ["H", "2i", 0.4949, 0.4142, 0.7279], ["O", "2i", 0.3028, 0.8327, 0.4141], ["O", "2i", 0.3183, 0.8211, 0.9865], ["N", "2i", 0.3175, 0.0628, 0.3945], ["N", "2i", 0.3352, 0.0549, 0.1501]], "relaxed_in": "r²SCAN+rVV10", "starting_structure": "a measured one from the Crystallography Open Database"}, "values": {"band_gap_eV": 5.9, "gap_type": "indirect, but nearly direct", "valence_top_at": "zone-boundary point k = (0, 0.5, 0)", "conduction_bottom_at": "Γ", "least_direct_gap_eV": 5.92, "least_direct_gap_at": "zone-boundary point k = (0, 0.5, 0)", "band_gap_with_spin_orbit_eV": 5.9}, "ground_state": {"method": "r²SCAN+rVV10", "program": "dft", "energy_above_hull_meV_per_atom": 93, "band_gap_eV": 4.68, "magnetic_order": "none"}, "notes_on_the_results": {"notes": ["Spin–orbit coupling doesn't change the gap in r²SCAN on this structure, and so is taken not to change HSE06's.", "The remaining notes are on the crystal's structure and ground state.", "Its volume ends 5% smaller than in the measured structure from which it began. The calculation leaves out thermal and zero-point expansion."]}, "run_times": {"this_property": ["HSE06 single point with band energies (66 atoms, 12 k-points, bands at 5 k-points): 25 s on 16 vCPUs (AMD EPYC).", "r²SCAN single point, 2 runs (66 atoms): 14 s (24 k-points) and 19 s (84 k-points) on 16 vCPUs.", "r²SCAN single point with band energies, 2 runs (66 atoms, 24 k-points): 10 s (bands at 30 k-points) and 16 s (bands at 86 k-points) on 16 vCPUs (AMD EPYC).", "r²SCAN+SOC single point with band energies (66 atoms, 24 k-points, with a search for the band edges over many further k-points): 20 s on 16 vCPUs (AMD EPYC).", "Together these used 28 vCPU-minutes.", "Of these, the runs added for a study of the band edges with spin–orbit coupling (methods run: r²SCAN, r²SCAN+SOC) used 21 vCPU-minutes.", "A calculation may also rest on runs that weren't added for it."]}}